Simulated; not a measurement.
{"step": "SiH3OH* → SiH2OH* + H*", "face": "Mo₅Si₃(110)", "about": "Part of a network of reactions for the thermal atomic layer deposition of Mo5Si3 on itself. The slab was cut from the crystal at rev-vdW-DF2's lattice (a = 9.661, c = 4.905 Å), and is 6.8 Å thick, with its lowest 39% of atoms held and Si outermost. In rev-vdW-DF2 it had the lowest surface energy of 18 endings of 3 low-index faces that aren't polar, each in its smallest cell, at chemical potentials midway between those of the film's equilibria with its two neighbouring solids. In rev-vdW-DF2's tests of this slab with Cl, CO and an adatom, a finer k-mesh than the energies' moved an energy of adsorption by up to 0.01 eV (0.7%), a wider cell (where the site was the same) by 0.010 eV (0.5%), and more held layers by 0.11 eV (5.8%), where the percentages are of those energies' mean size.", "method": "Plane-wave PAW DFT in our DFT code. rev-vdW-DF2 made the structures and vibrations, from starts that learned potentials proposed, and r²SCAN+rVV10, optB88-vdW and RPBE are single points on those structures. optB88-vdW is close kin to rev-vdW-DF2, so their agreement shows little, and RPBE has no dispersion, so it binds large fragments too weakly. A star marks what is adsorbed. Each fragment is alone in its cell on a clean face, where a film that grows is crowded and rough. Energies are electronic, with no zero-point energy unless they say so. The slab is Mo30Si24, with its lowest 21 atoms held, in a cell of 1.01 nm² by 22.5 Å, with a dipole correction. Its k-mesh is 2×2 shifted for structures and 3×3 for energies, which are extrapolated from a Gaussian smearing of 0.2 eV. Each energy had a search for lower electronic states. rev-vdW-DF2's also tested for a magnet, and the other methods have spin only where it found one. Wavenumbers are with the slab held still, so by the reduced mass the stretch of a bond to one of its atoms is too low, by up to about half where that atom is much the lighter. Reactants and products are each at their lowest found, and apart, from runs that aren't among those timed here. For a metal complex that any cycle doses, a whole silane, H2, O2, O3 and N2O, that is only among the forms in which it lands from the gas. Free molecules and solids were relaxed in rev-vdW-DF2 too, in cells and meshes of their own, and each method has one cutoff for them and the slab. Atoms count as bonded within 1.22 times the sum of their covalent radii plus 0.1 Å, and hollows of different stacking aren't told apart.", "search": "The learned potential PET-MAD began 18 scans and 40 guesses with the bonds half made, and refined the lowest, which it also tried at 24 other places. Another learned potential climbed from 32 copies of the lowest tops. DFT tried 2 of the lowest paths, and a lower one may exist. Moves between sites and conformers are taken to be faster than the step. One calculator jumped between all these structures, which is the likely cause of any warning on its trajectory's energy.", "known_errors": ["Against 15 barriers of small molecules on Ru, Rh, Ir and NiAl, derived from measurements (three are those of functionals that match molecular beams, one of them RPBE), the mean absolute error was 0.41 eV (46% of the mean size) in rev-vdW-DF2, 0.50 (55%) in r²SCAN+rVV10, 0.35 (39%) in optB88-vdW and 0.16 (18%) in RPBE. On average rev-vdW-DF2 put the 7 from the gas 0.56 eV (77%) too low, the 5 splittings on the surface 0.29 eV (31%) too low and the 3 recombinations 0.28 eV (22%) too high. In rev-vdW-DF2, 29 differences between them of over 0.2 eV (0.87 on average) were 58% off, and 86% had the right sign. So rev-vdW-DF2 missed our pass mark (0.2 eV and 25%, with differences under 50% off and 85% right in sign). RPBE met it. Trends between faces are barely tested. No measured case had a halogen, a precursor or a large ligand, or was on Mo or a silicide.", "A random 162 steps were searched again on PET-MAD alone, about three times as hard and from another seed. In rev-vdW-DF2 its top was over 0.1 eV lower (about 14% of a typical barrier) in 24, and that much higher in 11. Only 10 of the lower ones were converged saddles that lead to the products, and those were at most 0.5 eV lower.", "As a test of the program alone, VASP made r²SCAN+rVV10 single points on the same structures for 1099 steps of smaller fragments without spin. Its barriers differed from our DFT code's by a mean 0.004 eV (0.6% of their mean size), and by at most 0.03."], "outcome": "On the lowest proposed path DFT couldn't converge this step's saddle, so the barrier is only an estimate, which may be too high or too low. The top is no stationary point: DFT relaxed it with its reacting coordinates held where PET-MAD's path was highest, and with springs on any other bond within the adsorbate that was about to part. ", "reaction_energy_eV": {"rev-vdW-DF2": -0.68, "r²SCAN+rVV10": -0.68, "optB88-vdW": -0.72, "RPBE": -0.67, "range": "0.05 eV, 7% of their mean size (0.04 eV without RPBE)", "signs": "agree"}, "in_rev-vdW-DF2": {"apart": {"SiH3OH*": "Si to 2 Mo; H to 1 Mo (×2)", "H*": "H to 2 Mo", "SiH2OH*": "Si to 2 Mo; H to 1 Mo"}, "at_the_top": {"bonds_to_the_slab_Å": {"Si3–Mo(s)": [2.47, 2.68], "H4–Mo(s)": [1.82], "H5–Si(s)": [1.53]}, "own_bonds_Å": {"O1–H2": 0.97, "O1–Si3": 1.67, "Si3–H4": 1.65, "Si3–H6": 1.5}, "bader_charge_e": -0.78, "bader_charges_e": {"O1": -1.38, "H2": 0.57, "Si3": 1.81, "H4": -0.56, "H5": -0.56, "H6": -0.65}, "work_function_eV": {"clean": 4.92, "with_it": 4.41}, "largest_move_of_a_slab_atom_Å": 0.21, "wavenumbers_cm-1": "649i 67 91 175 231 239 309 487 586 628 737 801 897 1378 1555 1879 2071 3723"}}, "run_times": ["a search for a fragment's poses with the learned potential PET-MAD (60 atoms): 333 s on 16 vCPUs (Intel Xeon).", "a search for a step's saddles with the learned potential PET-MAD (60 atoms): 1,019 s on 16 vCPUs (AMD EPYC).", "rev-vdW-DF2 search for a saddle and its ends in our DFT code, with the learned potential PET-MAD choosing the steps, 2 runs (60 atoms): 755 to 1,924 s each on 16 vCPUs (AMD EPYC, Intel Xeon).", "rev-vdW-DF2 relaxation of a slab in our DFT code (54 atoms): 20 s on 16 vCPUs (AMD EPYC).", "rev-vdW-DF2 single point on a slab in our DFT code, with a search for lower electronic states, 3 runs (54 to 60 atoms): 14 to 148 s each on 16 vCPUs (AMD EPYC, Intel Xeon).", "r²SCAN+rVV10 single point on a slab in our DFT code, with a search for lower electronic states, 2 runs (54 to 60 atoms): 105 to 109 s each on 16 vCPUs (Intel Xeon).", "optB88-vdW single point on a slab in our DFT code, with a search for lower electronic states, 2 runs (54 to 60 atoms): 19 to 65 s each on 16 vCPUs (AMD EPYC, Intel Xeon).", "RPBE single point on a slab in our DFT code, with a search for lower electronic states, 2 runs (54 to 60 atoms): 16 to 52 s each on 16 vCPUs (AMD EPYC, Intel Xeon).", "searches for saddles and their ends with a learned potential, and not DFT (60 atoms): 24 s on one shared H100.", "rev-vdW-DF2 force constants of an adsorbate by finite differences in our DFT code (60 atoms): 526 s on 16 vCPUs (Intel Xeon)."]}